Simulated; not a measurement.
{"formula": "ScTi4Zn5", "space_group": "P4/mmm", "property": "magnetic moments under pressure", "method": {"name": "r²SCAN, from cells of slightly less and more volume with the shape and atoms relaxed, at 0 K", "program": "dft", "known_error": "In our tests of r²SCAN on three strongly magnetic metals, the net moment's fall with pressure was within 12% of the measured one in two of them, but three times too small in YFe₂, and in 29 crystals whose d ln m/d ln V was 1 or more, another meta-GGA found no magnetic order in half, and typically differed by a factor of two in the rest."}, "notes": ["The remaining notes are on the crystal's structure and ground state.", "r²SCAN can give a metal moments that are too large, or that the real one lacks, and can choose the wrong order."], "caution": "The crystal's structure or ground state is in some doubt; see the notes after the results.", "structure": {"cell": {"a": 3.198, "c": 15.615}, "sites": [["Sc", "1a", 0, 0, 0], ["Ti", "2g", 0, 0, 0.2086], ["Ti", "2g", 0, 0, 0.4022], ["Zn", "1d", 0.5, 0.5, 0.5], ["Zn", "2h", 0.5, 0.5, 0.1113], ["Zn", "2h", 0.5, 0.5, 0.3057]], "relaxed_in": "r²SCAN", "starting_structure": "a calculated one from the Alexandria database"}, "values": {"log_moment_slope_with_log_volume": 2.22, "hydrostatic_bulk_modulus_GPa": 107}, "ground_state": {"method": "r²SCAN", "program": "dft", "energy_above_hull_meV_per_atom": 34, "magnetic_order": "antiferromagnetic"}, "notes_on_the_results": {"notes": ["With 2% less and more volume (steps of 0.02 in ln V), and the shape and atoms relaxed, in the same magnetic order, the pressure changes by +2.23 and −2.05 GPa, which is a bulk modulus of 107 GPa. Each 1% of volume changes a by 0.37% and c by 0.27%.", "The integral of the spin density's size, which is 0.40 μB per atom, changes by −4.65% when squeezed and by +4.23% when stretched, so d ln m/d ln V is 2.22.", "The remaining notes are on the crystal's structure and ground state.", "In its magnetic order, a distortion strains the crystal by up to 0.9%, which is averaged out in the structure that is given."]}, "run_times": {"this_property": ["r²SCAN relaxation in a fixed cell, 8 runs (20 atoms, 312 k-points, spin-polarised): from 40 s (2 steps) to 1.8 min (3 steps) on 16 vCPUs (AMD EPYC), summing to 9.8 min."]}}